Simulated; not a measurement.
{"formula": "Ag6PdF12", "space_group": "R-3", "property": "plasma frequency and Fermi velocity", "method": {"name": "r²SCAN", "program": "The DFT code and BoltzTraP2 26.3.1", "known_error": "In our tests on 28 metals, its plasma frequencies missed the measured ones by 13% in the median and were mostly too high, most of all in the magnets Fe and FeSn, at 1.7 and 2.6 times the measured."}, "notes": ["BoltzTraP2 interpolated the bands from 376 irreducible k-points. The sums over the Fermi surface are at 300 K, without spin–orbit coupling. The plasma frequency is Drude's, unscreened. All electrons are taken to have one mean free path λ, which isn't calculated. Correlations that make electrons heavier are left out.", "These are the figures of the magnetic order that is given, and can change much with that order.", "The remaining notes are on the crystal's structure and ground state.", "Without a U, r²SCAN can turn an insulating oxide or halide with moments into a metal.", "r²SCAN can give a metal moments that are too large, or that the real one lacks, and can choose the wrong order."], "values": {"plasma_frequency_eV": 0.75, "rms_fermi_velocity_1e5_m_per_s": 0.83, "resistivity_times_mean_free_path_1e-16_ohm_m2": 79.6, "lowest_plasma_frequency_eV": 0.7, "highest_plasma_frequency_eV": 0.77, "resistivity_times_mean_free_path_along_best_axis_1e-16_ohm_m2": 74.1, "resistivity_times_mean_free_path_along_worst_axis_1e-16_ohm_m2": 93.5, "spin_polarisation_of_current_percent": -100}, "structure": {"cell": {"a": 10.103, "c": 9.454}, "sites": [["Ag", "18f", 0.044, 0.2507, 0.6516], ["Pd", "3a", 0, 0, 0], ["F", "18f", 0.0194, 0.233, 0.4007], ["F", "18f", 0.0534, 0.1802, 0.8841]], "relaxed_in": "r²SCAN", "starting_structure": "a calculated one from the Alexandria database"}, "ground_state": {"method": "r²SCAN", "program": "dft", "energy_above_hull_meV_per_atom": 3, "magnetic_order": "ferromagnetic"}, "notes_on_the_results": {"notes": ["The plasma frequency is 0.77 eV in the ab plane and 0.70 along c, with a root mean square of 0.75.", "The resistivity times λ is 74.1 × 10⁻¹⁶ Ω m² in the ab plane and 93.5 along c, with a harmonic mean of 79.6.", "The mean plasma frequency is 0.00 eV for the majority spin and 0.75 eV for the minority spin, which add in squares. In these sums the two spins have 0.00 and 0.45 states per eV and atom. With one relaxation time, the current's spin polarisation is 100%, in favour of the minority spin.", "The remaining notes are on the crystal's structure and ground state.", "The ground state's Fermi level lies about 0.3 eV below a gap of about 0.6 eV, with 2 holes between them for every 19 atoms."]}, "run_times": {"this_property": ["r²SCAN single point with band energies, 5 runs (19 atoms, 432 k-points, spin-polarised): from 38 s (bands at 50 k-points) to 77 s (bands at 320 k-points) on 16 vCPUs (AMD EPYC), summing to 4.7 min.", "BoltzTraP2, band interpolation and Boltzmann transport, 3 runs (19 atoms, 9 bands): from 4 s (50 irreducible k-points) to 5 s (376 irreducible k-points) on 4 vCPUs (AMD EPYC), summing to 13 s.", "Together these used 77 vCPU-minutes."]}}